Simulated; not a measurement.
{"stack_from_the_bottom_up": "Ti(0001) | Al3Sc(111)", "subject": "The electrical resistance and the adhesion of a clean, sharp join of two conductors, as at the floor of a via in a chip's wiring.", "series": ["Sharp joins with Ti(0001) (what changes is the other conductor, and with it the match of the lattices)", "Sharp joins with Al3Sc(111) (what changes is the other conductor, and with it the match of the lattices)"], "method": {"structure": "Plane-wave PAW r²SCAN in our DFT code, at 0 K, with a smooth cutoff centred on 450 eV and no spin–orbit coupling. The slab has 40 atoms and 29 Å², with vacuum beyond it and a dipole correction. Its crystals share one plane lattice, at which each bulk was relaxed along the normal. Each lead's outer planes keep that bulk's spacing, and the upper ones move as one block. The rest was relaxed with 28 k-points in the plane and 0.2 eV of Gaussian smearing, with spin. The candidate forms were ranked without spin, and only the lowest few were tried with it.", "search": "The learned potentials PET-MAD-XS and PET-MAD proposed forms, in 360 relaxations and short anneals. Those varied each crystal's translation and twin, and the number of each lead's atoms at its face (by whole formula units), which come from or go to its bulk. 2 of 2 independent searches ended within 0.01 J/m² of PET-MAD's lowest. r²SCAN relaxed 4 forms, and the lowest that kept both leads' crystals whole is given, whose start PET-MAD had put 0.01 J/m² over its own. The faces, their terminations and orientation, and the repeat were chosen, and not searched. The interfaces were kept sharp, so mixing and reaction weren't tried.", "resistance": "Landauer transmission at zero bias between two semi-infinite perfect crystals, from plane-wave PAW DFT in our DFT code, in r²SCAN, PBEsol and LAK (the meta-GGA of Lebeda, Aschebrock and Kümmel), all on one structure. The junction's potential comes from a slab of 76 atoms, with about 15 Å or more of each crystal, k-points that span 38 Å or more, a Gaussian smearing of 0.1 eV and no search for lower electronic states. Each crystal's potential comes from a bulk run of its own. The plane waves fade out smoothly around 360 eV in r²SCAN, 330 eV in PBEsol and 570 eV in LAK. The conductance per area, G, is averaged over the electrons' energies at 300 K, with the atoms at rest, and is summed over 1,268 inequivalent k-points in r²SCAN, which the program refined. With G₁ and G₂ the perfect crystals' ballistic conductances, the specific resistance is 1/G − (1/G₁ + 1/G₂)/2, a formula that takes the arriving electrons' directions to be randomised. 1 fΩ m² is 10⁻¹⁵ Ω m².", "adhesion": "The work of adhesion parts two materials. A bare lead is left with a perfect, pure face, for which any atoms come from or go to its bulk. Each half keeps the stack's plane lattice, and was shaken and relaxed by r²SCAN, with no search for reconstructions. The energies are single points with 52 k-points and 0.15 eV of smearing, extrapolated to none, each with a search for lower electronic states, which tries other magnetic orders in r²SCAN only. PBEsol and RPBE use r²SCAN's structures, scaled evenly to their own mean volume of the two leads."}, "checks_and_errors": {"resistance": "This method missed its lab check. On sharp joins of 27 pairs of elemental metals, the main method differed from the resistances measured in cold, mostly sputtered multilayers by a factor of 1.8 on average, with 16 too high, and several off by over threefold. A magnet counted by a quarter of the sum of its two spins' resistances. Without the 4 pairs that mix most in those samples the mean factor was 1.6. Where two pairs' measurements differ by over 75%, it ordered them rightly 83% of the time. Through a layer of h-BN it was many orders of magnitude under the one measurement, whose transferred sheet may not have been in clean contact. We found no usable measurement for a conducting liner, a residue or a compound's join. As a second code, SIESTA with TBtrans repeated 88 of our smaller junctions in PBEsol, on the same structures and by the same formula. Of those, 53 had a liner or residue, and 81 were drawn at random. It gave no result on 2 more. It hadn't finished 2 more. Our DFT code's whole resistance differed from SIESTA's by a median 1.9%, and by at most 17%.", "adhesion": "Works of adhesion missed our lab check, on 12 similar pairs, nearly all with Cu. Clean cells at 0 K differed from the measurements, most of which were made hot, by 99% of their size on average (10 too high).", "our_tests_of_these_stacks": "In 12 stacks, longer leads with refined k-points moved the resistance by under 4%, but by 9% through graphene. In eight, denser k-points moved the work by under 1%. Relaxing 4 Å more of each lead moved the work by up to 3%, and the resistance by up to 4% in six joins and by 5, 9 and 21% through three crystalline films. In 12 joins drawn at random, a search of twice the effort from another seed found a form over 0.01 J/m² lower once, by 0.02 J/m². Another orientation can change both values far more. ", "limits": "A real join is often rough, mixed or contaminated. A small repeat has no widely spaced misfit dislocations, and fixes the crystals' orientation and strain."}, "layers_in_r²SCAN": {"lower Ti": {"crystal": "hcp", "surface_cells": 4, "principal_strains_in_the_plane_percent": [-0.8, -0.8], "strain_along_the_normal_percent": 0.6}, "upper Al3Sc": {"crystal": "L12", "surface_cells": 1, "principal_strains_in_the_plane_percent": [0.8, 0.8], "strain_along_the_normal_percent": -0.3, "least_angle_between_its_closest_rows_and_those_of_the_crystal_below_deg": 0}, "atoms_added_to_the_lower_and_the_upper_lead's_perfect_face": [0, 0]}, "resistance": {"by_method": {"r²SCAN": {"specific_resistance_fOhm_m2": 8.5, "conductance_per_fOhm_m2": 0.09849, "perfect_crystal's_ballistic_conductance_per_fOhm_m2": {"lower Ti": 0.683, "upper Al3Sc": 0.541}, "percent_of_channels_reflected": {"lower Ti": 85.6, "upper Al3Sc": 81.8}, "percent_that_must_reflect_for_want_of_a_channel_at_the_same_wavevector_of_this_cell": {"lower Ti": 38.0, "upper Al3Sc": 21.0}, "program's_estimate_of_the_k_sum's_error_in_the_conductance_percent": 1.0}, "PBEsol": {"specific_resistance_fOhm_m2": 7.42, "conductance_per_fOhm_m2": 0.1109, "perfect_crystal's_ballistic_conductance_per_fOhm_m2": {"lower Ti": 0.725, "upper Al3Sc": 0.554}, "percent_of_channels_reflected": {"lower Ti": 84.7, "upper Al3Sc": 80.0}, "percent_that_must_reflect_for_want_of_a_channel_at_the_same_wavevector_of_this_cell": {"lower Ti": 37.0, "upper Al3Sc": 18.0}, "change_in_the_resistance_on_every_other_k_point_percent": -5.0}, "LAK": {"specific_resistance_fOhm_m2": 8.81, "conductance_per_fOhm_m2": 0.09517, "perfect_crystal's_ballistic_conductance_per_fOhm_m2": {"lower Ti": 0.649, "upper Al3Sc": 0.54}, "percent_of_channels_reflected": {"lower Ti": 85.3, "upper Al3Sc": 82.4}, "percent_that_must_reflect_for_want_of_a_channel_at_the_same_wavevector_of_this_cell": {"lower Ti": 38.0, "upper Al3Sc": 26.0}, "program's_estimate_of_the_k_sum's_error_in_the_conductance_percent": 1.0}}, "range_across_methods_as_percent_of_their_mean": 16.8, "what_it_adds_to_a_via_of_10_by_10_nm_in_r²SCAN_ohm": 85.0, "specific_resistance_if_the_join_scattered_every_electron_at_random_from_r²SCAN's_leads_fOhm_m2": 1.66}, "adhesion": {"lower Ti | upper Al3Sc": {"work_of_adhesion_J_m2": {"r²SCAN": 3.33, "PBEsol": 3.57, "RPBE": 2.94}, "work_functions_of_the_parted_faces_in_r²SCAN_eV": {"lower half": 4.04, "upper half": 4.31}}}, "other_low_forms": [{"r²SCAN_energy_over_the_given_form_J_m2": 0.021, "r²SCAN_specific_resistance_fOhm_m2": 5.0, "spin": "Unlike the given form's, its transmission has moments of up to 0.1 μB.", "doubts": ["Some of these results are doubtful; see the notes after them."], "notes_on_the_results": {"doubts": ["In r²SCAN: a crystal's potential in the slab strays from its bulk's by over 0.15 eV somewhere, so the slab may be too short."]}}], "with_copper_for_comparison": {"Ti(0001) | Cu(111)": {"specific_resistance_fOhm_m2": {"r²SCAN": 4.8, "PBEsol": 4.22, "LAK": 5.12}, "work_of_adhesion_J_m2": {"r²SCAN": 3.36, "PBEsol": 3.66, "RPBE": 2.77}}, "Cu(111) | Al3Sc(111)": {"specific_resistance_fOhm_m2": {"r²SCAN": 1.59, "PBEsol": 1.6, "LAK": 1.6}, "work_of_adhesion_J_m2": {"r²SCAN": 2.57, "PBEsol": 2.73, "RPBE": 1.98}}}, "bonds_and_charges_in_r²SCAN": {"lower Ti | upper Al3Sc": {"spacing_of_the_two_first_layers_A": 2.36, "their_ranges_of_heights_A": [0.18, 0.12], "pairs_of_the_two_materials": {"Ti-Al": {"shortest_A": 2.8, "within_3.19_A": {"per_nm2": 30.6, "mean_A": 2.86}}, "Ti-Sc": {"shortest_A": 3.01, "within_3.48_A": {"per_nm2": 10.2, "mean_A": 3.01}}}, "atoms_at_the_interface": {"lower Ti": {"Ti": {"atoms": 4, "mean_hirshfeld_moment_muB": 0.07}}, "upper Al3Sc": {"Sc": {"atoms": 1, "mean_hirshfeld_moment_muB": 0.03}, "Al": {"atoms": 3, "mean_hirshfeld_moment_muB": 0.0}}}}, "the leads' deeper relaxed planes": {"lower Ti": {"Ti": {"atoms": 8, "mean_hirshfeld_moment_muB": 0.03}}, "upper Al3Sc": {"Sc": {"atoms": 2, "mean_hirshfeld_moment_muB": 0.0}, "Al": {"atoms": 6, "mean_hirshfeld_moment_muB": 0.0}}}}, "notes": ["In r²SCAN, PBEsol and LAK: a crystal's potential in the slab strays from its bulk's by over 0.15 eV somewhere, so the slab may be too short.", "r²SCAN found moments of up to 1.5 μB in the stack and 1.5 μB in the lower half, counting the slab's far faces.", "PBEsol found moments of up to 0.7 μB in the stack and 0.8 μB in the lower half, counting the slab's far faces.", "RPBE found moments of up to 1.1 μB in the stack and 1.1 μB in the lower half, counting the slab's far faces."], "structure": {"about": "The relaxed slab. Its first 8 atoms and its next 8 are perfect crystal, which the lower and the upper lead continue.", "cell_A": [[5.8254, 0.0, 0.0], [-2.9127, 5.0449, 0.0], [0.0, 0.0, 35.0]], "atoms_A": [["Ti", 0.0, 0.0, 8.833], ["Ti", -1.456, 2.522, 8.833], ["Ti", 2.913, 0.0, 8.833], ["Ti", 1.456, 2.522, 8.833], ["Ti", -1.456, 4.204, 6.5], ["Ti", 0.0, 1.682, 6.5], ["Ti", 1.456, 4.204, 6.5], ["Ti", 2.913, 1.682, 6.5], ["Sc", 1.461, 0.841, 25.321], ["Al", 0.004, 3.364, 25.321], ["Al", 2.917, 3.364, 25.321], ["Al", 4.373, 0.841, 25.321], ["Sc", 1.461, 4.205, 27.673], ["Al", 2.917, 1.682, 27.673], ["Al", 0.004, 1.682, 27.673], ["Al", -1.452, 4.205, 27.673], ["Ti", -1.455, 4.196, 15.803], ["Ti", -0.004, 1.682, 15.804], ["Ti", 1.458, 4.201, 15.986], ["Ti", 2.918, 1.682, 15.802], ["Ti", 2.887, 5.027, 13.583], ["Ti", -1.456, 2.521, 13.517], ["Ti", 0.027, 5.027, 13.582], ["Ti", 1.457, 2.551, 13.582], ["Ti", -1.456, 4.209, 11.196], ["Ti", 0.006, 1.676, 11.197], ["Ti", 1.457, 4.203, 11.223], ["Ti", 2.907, 1.676, 11.196], ["Sc", 1.457, 0.838, 18.298], ["Al", -0.044, 3.335, 18.184], ["Al", 2.959, 3.335, 18.183], ["Al", 4.37, 0.891, 18.182], ["Sc", 1.458, 4.203, 20.599], ["Al", 2.934, 1.692, 20.57], ["Al", -0.018, 1.692, 20.573], ["Al", -1.455, 4.182, 20.572], ["Sc", -1.454, 2.522, 22.928], ["Al", 0.003, 0.0, 22.961], ["Al", 2.914, 0.0, 22.961], ["Al", 1.459, 2.52, 22.961]]}, "run_times": ["r²SCAN relaxation of a bulk crystal, in our DFT code (2 atoms): 5 s on 8 vCPUs (AMD EPYC).", "r²SCAN relaxation of a bulk crystal, in our DFT code (4 atoms): 8 s on 16 vCPUs (AMD EPYC).", "r²SCAN relaxation of the bulk crystals on their common plane lattice, in our DFT code (4 atoms): 21 s on 16 vCPUs (AMD EPYC).", "search for the stack's forms with the learned potentials PET-MAD-XS and PET-MAD, 2 runs (40 atoms): 172 to 178 s each on 16 vCPUs (AMD EPYC).", "r²SCAN relaxation of the stack, in our DFT code, 6 runs (40 atoms): 58 to 285 s each on 16 vCPUs (AMD EPYC, AMD EPYC 9755, AMD EPYC 9R45, Intel Xeon, Intel Xeon 6975P-C).", "r²SCAN single point, in our DFT code, 7 runs (20 to 40 atoms): 122 to 1,183 s each on 16 vCPUs (AMD EPYC, AMD EPYC 9R45, Intel Xeon).", "r²SCAN relaxation of one of the parted halves, in our DFT code, 3 runs (20 atoms): 22 to 113 s each on 16 vCPUs (AMD EPYC, Intel Xeon).", "PBEsol relaxation of a bulk crystal, in our DFT code, 2 runs (2 to 4 atoms): 8 to 9 s each on 16 vCPUs (AMD EPYC).", "PBEsol single point, in our DFT code, 3 runs (20 to 40 atoms): 55 to 502 s each on 16 vCPUs (Intel Xeon).", "RPBE relaxation of a bulk crystal, in our DFT code, 2 runs (2 to 4 atoms): 10 to 12 s each on 16 vCPUs (AMD EPYC).", "RPBE single point, in our DFT code, 3 runs (20 to 40 atoms): 66 to 118 s each on 16 vCPUs (AMD EPYC, Intel Xeon).", "r²SCAN transmission in our DFT code, 4 runs (76 atoms): 28 to 165 s each on one H100.", "PBEsol transmission in our DFT code (76 atoms): 36 s on one H100.", "LAK transmission in our DFT code, 2 runs (76 atoms): 45 to 127 s each on one H100."]}